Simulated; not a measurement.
{"formula": "SrC2O4·H2O", "space_group": "P-1", "property": "Bader charges", "method": {"name": "r²SCAN, with Bader's analysis of the density", "program": "our DFT code", "known_error": "In our tests on over 100 crystals, our DFT code's and VASP's mean charges of an element differed by 0.01 e in the median, and by about 0.3 e at most, in perchlorates, where our DFT code's match a calculation with all the electrons."}, "notes": ["Sites are numbered by element in the order of the structure's list, and are given only where an element's atoms differ by 0.05 e or more.", "A Bader charge is not an oxidation state: in a salt it's usually smaller, and in an alloy it also counts how the atoms share the space.", "Our own script averages the atoms' charges, and gives any maximum of the density on a bond between two like atoms of a non-metal or metalloid to those atoms.", "The remaining notes are on the crystal's structure and ground state.", "The gap in r²SCAN is typically 20 to 30% too narrow, by our tests."], "structure": {"cell": {"a": 6.501, "b": 6.518, "c": 6.522, "alpha": 77.93, "beta": 70.53, "gamma": 71.35}, "sites": [["Sr", "2i", 0.192, 0.1885, 0.4804], ["H", "2i", 0.283, 0.3131, 0.9918], ["H", "2i", 0.3262, 0.513, 0.0543], ["C", "2i", 0.0647, 0.0637, 0.0331], ["C", "2i", 0.3954, 0.6032, 0.5032], ["O", "2i", 0.0716, 0.0261, 0.2275], ["O", "2i", 0.1515, 0.1946, 0.8856], ["O", "2i", 0.2151, 0.572, 0.502], ["O", "2i", 0.3538, 0.357, 0.0824], ["O", "2i", 0.425, 0.7826, 0.5094]], "relaxed_in": "r²SCAN", "starting_structure": "a calculated one from the Materials Cloud three-dimensional crystals database, as copied in the data set Massive Atomic Diversity"}, "values": {"mean_charges_e": {"Sr": 1.7, "H": 0.62, "C": 1.75, "O": -1.29}, "charges_of_unlike_sites_e": {"O1": -1.3, "O2": -1.28, "O3": -1.3, "O4": -1.25, "O5": -1.3}, "mean_basin_volumes_Å3": {"Sr": 16.7, "H": 2.5, "C": 5.5, "O": 17.5}}, "ground_state": {"method": "r²SCAN", "program": "our DFT code", "energy_above_hull_meV_per_atom": 56, "magnetic_order": "none"}, "run_times": {"this_property": ["Our DFT code, r²SCAN single point with Bader charges (20 atoms, 175 k-points): 14 s on 16 vCPUs (AMD EPYC)."]}}